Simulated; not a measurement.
{"formula": "Sc5In2Ga2", "space_group": "Cmce", "property": "relaxed structure and formation energy", "method": {"name": "r²SCAN", "program": "dft", "known_error": "On alloys and other crystals with few anions or none in our tests, it missed measured formation enthalpies by 0.05 eV per atom and volumes by 1.5% on average. Its competing phases and elements may have used any of our builds. Put on one zero, their energies agreed within 0.13 meV per atom in nine of ten, but about one magnetic run in fifty ended in another state."}, "notes": ["A learned potential took the relaxation's first steps, and DFT finished it. No distortion of lower symmetry was looked for, except any that an order of spins or orbitals brings, so the crystal may be unstable against one.", "The hull is built from a list of measured and predicted phases of these elements, in the same method. Most of those were relaxed by a learned potential and then loosely by DFT, which in a few left the potential's cell as it was.", "In our tests the cohesive energies of 22 transition metals missed by 0.4 eV per atom on average, and a compound carries its elements' errors in proportion.", "The states at the Fermi level are averaged over about 0.1 eV.", "A label such as Sc1 counts that element's sites, in the structure's order.", "The formation energy is relative to hcp Sc (ferromagnetic in r²SCAN, unlike the real metal; the moments lower that metal by about 40 meV per Sc atom), tetragonal In and α-Ga.", "Our list of phases has no other structure of this formula, so none was compared."], "caution": "Some of these results are doubtful; see the notes after them.", "values": {"formation_energy_eV_per_atom": -0.548, "energy_above_hull_meV_per_atom": 57, "cohesive_energy_eV_per_atom": 3.95, "band_gap_eV": 0.0, "states_at_fermi_level_per_eV_per_atom": 0.78, "unenhanced_sommerfeld_coefficient_mJ_per_K2_per_mol_of_atoms": 1.85, "density_g_per_cm3": 4.96, "volume_Å3_per_atom": 22.08, "magnetic_order": "ferromagnetic", "kind_of_order_is_decided_in_this_method": false, "net_moment_μB_per_formula_unit": 0.51, "dimensions_of_bonding": 3, "is_polar": false, "nearest_neighbours_Å": {"Ga–Ga": 2.51, "Sc–Ga": 2.77, "Sc–In": 2.96}, "neighbours": {"Sc1": "4 Ga (2 at 2.85 and 2 at 2.93 Å), 8 Sc (4 at 3.26 and 4 at 3.28 Å) and 2 In at 3.33 Å", "Sc2": "3 Ga (1 at 2.77, 1 at 2.92 and 1 at 2.97 Å), 3 In (1 at 2.96, 1 at 3.01 and 1 at 3.03 Å) and 2 Sc at 3.26 and 3.28 Å", "In": "7 Sc at 2.96 to 3.33 Å", "Ga": "1 Ga at 2.51 Å and 8 Sc at 2.77 to 2.97 Å"}, "shortest_distances_of_other_pairs_Å": {"In–In": 3.69}, "lowest_mixture_of_other_formulas": [{"formula": "Sc3Ga2", "space_group": "I4/mcm", "share_of_atoms": 0.556, "formation_energy_eV_per_atom": -0.643, "structure_is_from": "the Materials Project"}, {"formula": "ScIn", "space_group": "P4/mmm", "share_of_atoms": 0.444, "formation_energy_eV_per_atom": -0.556, "structure_is_from": "the Materials Project"}], "energy_above_that_mixture_meV_per_atom": 57}, "structure": {"cell": {"a": 15.057, "b": 7.353, "c": 7.18}, "sites": [["Sc", "4a", 0, 0, 0], ["Sc", "16g", 0.1264, 0.1846, 0.3208], ["In", "8d", 0.2211, 0, 0], ["Ga", "8f", 0, 0.1208, 0.6231]], "relaxed_in": "r²SCAN", "before_relaxation": {"source": "a calculated one from the Alexandria database", "space_group": "Cmce", "cell": {"a": 15.205, "b": 7.303, "c": 7.233}, "sites": [["Sc", "4a", 0, 0, 0], ["Sc", "16g", 0.1255, 0.1845, 0.3188], ["In", "8d", 0.2228, 0, 0], ["Ga", "8f", 0, 0.1218, 0.6232]]}}, "notes_on_the_results": {"notes": ["The magnetic order is undecided, since the lowest states are too close to rank with confidence. DFT often gives a metal weak moments that the real one lacks, so this one's may not be real."]}, "run_times": {"relaxation_and_ground_state": ["The learned potential PET-MAD, first guess at the structure, which DFT may not use (18 atoms): 15 s on 4 vCPUs (Intel Xeon).", "r²SCAN single point, 2 runs (18 atoms): 11 s (90 k-points, light settings) and 19 s (36 k-points, spin-polarised) on 4 vCPUs (AMD EPYC).", "r²SCAN single point, 11 runs: from 19 s to 95 s (both of those: 18 atoms, 90 k-points, spin-polarised, light settings) on 16 vCPUs (Intel Xeon), summing to 7.6 min.", "r²SCAN relaxation (18 atoms, 90 k-points, spin-polarised, 6 steps): 90 s on 16 vCPUs (Intel Xeon).", "r²SCAN single point with band energies (18 atoms, 256 k-points, bands at 127 k-points, spin-polarised): 2.1 min on 16 vCPUs (Intel Xeon).", "Together these used 3.0 vCPU-hours."]}}